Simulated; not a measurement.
{"material": "amorphous SiO₂/largely crystalline HfO₂ with an oxide layer of 50% Ga and 50% Gd", "family": "dipole layers between amorphous silica and largely crystalline hafnia", "design": {"dopant": "Ga", "codopant": "Gd", "share": 50}, "added_cations_1e14_per_cm2": {"Ga": 3.63, "Gd": 3.63}, "method": "Learned potentials made this structure. NEP89 quenched the two films, and PET-MAD relaxed them, and then, with every mass set to 25 u, melted the middle of the stack at 5000 K, held it at 3200 K for 4.5 ps, cooled it to 1400 K in 9 ps and then to 100 K, and relaxed it. r²SCAN in VASP at 420 eV (PAW, Γ point, dipole correction) then relaxed it for up to 12 steps, towards 0.12 eV/Å. Atoms tagged 0 stayed where the potentials put them, and those tagged 2 moved as one body. A threshold shift is the vacuum step of a blank, which is the same stack with a layer of HfO₂, less this stack's. The learned potential is poor for open 4f shells, so it melted Y in place of Gd, and only the DFT relaxation tells the two apart. There Gd is trivalent, with its 4f electrons held in the core, so their levels are left out of the gap. Our DFT code has no PAW file of Eu, Gd or Yb with 4f in the core, so VASP calculated these cells. The undoped ones are our DFT code's.", "check_against_measurements": "This method missed its check: for six elements, differences between mean shifts were 0.32 V off, where 0.25 was allowed and predicting no change gives 0.44. That supports a large change's direction, and not its size. The other quantities are unchecked. No measured shift was compared for Ga. Measured with Gd alone, in other stacks: about −0.35 V from a cap of unknown dose, though +0.11 V without the gate's silicon overlayer (Caraveo-Frescas et al., Applied Physics Letters, 2012).", "limits": "There is no silicon channel, gate metal or fixed charge, and the layer was put at the interface by hand. The potentials have no explicit long-range electrostatics. PET-MAD's energies favour large dipoles more than r²SCAN's do, so it probably exaggerates differences between layers. The slab's free faces can set its gap. The melt's height is fixed by an assumed volume for each oxide, which the added thickness mostly repeats.", "note": "This is one small glass. Its step scatters from glass to glass by 0.6 to 1.2 V, depending on the layer, so only the mean of many is a prediction. A state's shares are of its weight inside VASP's PAW spheres, and another division would give other shares.", "zero_of_the_shifts": "The blank only adds HfO₂ to HfO₂, which should shift nothing, yet its vacuum step lies 0.26 ± 0.05 V from that of the stack with no layer, for an unknown cause. So the zero of these shifts is unsure by about that much, and those from the blank were mostly more negative than the measured ones. This layer's mean shift is negative from the blank and positive from the stack with no layer, so the calculation doesn't show which way it moves a threshold.", "threshold_shift_of_all_cells_V": {"mean": -0.247, "standard_error": 0.072, "cells": 127, "mean_from_the_stack_with_no_layer": 0.017}, "r2SCAN": {"vacuum_step_hafnia_less_silica_eV": -2.721, "slab_gap_eV": 3.592, "highest_filled_state_shares": {"Si": 0.0, "O": 0.97, "Hf": 0.0, "Ga": 0.0, "Gd": 0.03}, "lowest_empty_state_shares": {"Si": 0.0, "O": 0.26, "Hf": 0.5, "Ga": 0.19, "Gd": 0.05}, "threshold_shift_V": 0.804, "largest_force_left_eV_per_angstrom": 0.21, "dopants": {"Ga": {"effective_coordination_number": 4.04, "oxygen_bond_angstrom": 1.854, "share_of_its_oxygens_on_Si": 0.47, "share_of_its_oxygens_on_Hf": 0.53}, "Gd": {"effective_coordination_number": 5.33, "oxygen_bond_angstrom": 2.301, "share_of_its_oxygens_on_Si": 0.4, "share_of_its_oxygens_on_Hf": 0.85}}, "Si_O_Si_bridges": 38, "oxygens_on_one_Si": 20, "O_O_bonds": 0}, "structure_from_the_learned_potentials": {"cell_angstrom": [10.5, 10.5, 29.0], "elements": "Si Si O O Si O Si O O O O O Si O O O Si O O O O Si O O Si O O O O O Si O O O O O O Si O O Si O O O Si O O O O O O Si O Si O O O Si O Si Si O Si Si Si Si Si O Si O Si O O O O Hf O Hf O O Hf O O Hf Hf Hf O Hf Hf O Hf O O O O O O O O Hf Hf O O O Hf Hf O Hf O O O O O Hf O O Hf Hf O O O Hf O O O O O Hf O O O Hf Hf O O O O Hf Hf Hf O O O O Ga O O O Ga Gd O Gd O Ga Gd O O Gd O O Ga O O O", "tags": "11101100101010010100111100111001100011101110011100100000011110100000011022212222111112112111122221212221221222112112221111211121112221221121212111111111111111111111", "positions_angstrom": [[1.086, 6.7, 14.977], [10.315, 2.403, 12.119], [9.516, 7.746, 10.028], [8.092, 8.083, 7.837], [0.072, 2.142, 9.048], [0.878, 7.68, 16.216], [3.524, 4.917, 7.863], [3.116, 3.634, 6.918], [4.066, 0.357, 10.978], [4.098, 6.416, 5.371], [3.812, 3.019, 11.295], [0.769, 2.7, 5.942], [3.628, 5.023, 15.705], [2.774, 8.664, 6.341], [2.64, 6.227, 7.504], [7.717, 1.835, 9.769], [5.498, 5.743, 6.003], [0.139, 2.797, 10.593], [1.29, 6.825, 5.415], [4.812, 10.078, 5.935], [4.722, 8.476, 10.158], [4.04, 4.511, 10.677], [1.815, 7.259, 13.662], [4.986, 7.748, 12.707], [6.309, 0.128, 6.129], [5.06, 5.32, 7.51], [6.914, 9.188, 11.593], [3.532, 5.543, 11.758], [3.128, 4.605, 9.367], [6.863, 2.955, 7.572], [2.055, 2.389, 6.898], [5.166, 1.951, 9.316], [4.431, 8.835, 15.215], [10.346, 6.828, 7.756], [1.585, 2.335, 8.456], [8.13, 5.674, 8.85], [5.964, 0.045, 13.873], [7.55, 2.635, 11.177], [6.132, 2.091, 11.772], [6.619, 6.899, 5.947], [4.824, 10.37, 15.023], [10.232, 0.598, 9.333], [6.712, 6.775, 10.833], [3.594, 10.123, 8.37], [2.75, 7.057, 6.11], [7.78, 4.234, 11.014], [5.554, 4.698, 10.061], [9.668, 9.279, 13.112], [6.418, 1.572, 5.37], [9.166, 7.465, 5.515], [8.687, 2.222, 12.249], [3.431, 10.082, 6.764], [10.021, 4.987, 6.005], [7.791, 7.989, 6.23], [2.642, 0.963, 6.4], [6.151, 4.342, 5.396], [6.517, 0.387, 7.714], [5.803, 8.042, 11.278], [2.13, 9.175, 10.418], [3.574, 9.648, 9.944], [4.767, 1.794, 10.881], [9.66, 3.036, 7.925], [7.048, 5.375, 10.1], [9.029, 7.041, 8.676], [10.364, 6.546, 6.145], [6.956, 3.012, 5.939], [6.589, 1.735, 8.6], [8.534, 3.008, 5.543], [9.867, 3.431, 6.35], [0.406, 3.446, 13.202], [10.098, 0.104, 13.993], [7.341, 9.453, 5.677], [6.041, 7.396, 23.624], [8.433, 9.145, 21.617], [3.233, 0.395, 23.572], [5.688, 3.81, 18.081], [5.712, 2.146, 21.813], [9.85, 0.392, 22.102], [6.04, 0.396, 23.624], [3.184, 9.146, 21.615], [7.58, 9.419, 13.4], [4.407, 9.208, 18.015], [4.324, 3.759, 19.841], [3.118, 2.086, 19.519], [0.369, 3.842, 15.085], [7.185, 9.145, 23.202], [8.808, 6.1, 17.742], [8.302, 2.075, 19.516], [4.599, 7.396, 22.098], [8.567, 0.565, 14.445], [3.075, 9.113, 19.483], [0.382, 0.112, 15.412], [7.344, 7.643, 14.256], [5.712, 5.645, 21.812], [3.183, 2.147, 21.615], [0.791, 0.392, 23.628], [3.183, 5.649, 21.615], [1.792, 7.675, 19.033], [8.481, 3.896, 23.576], [7.96, 5.682, 19.585], [1.936, 5.643, 23.202], [6.04, 3.897, 23.626], [0.461, 9.144, 21.814], [4.319, 6.072, 14.645], [7.186, 5.645, 23.203], [1.936, 2.143, 23.202], [10.188, 5.826, 14.847], [7.185, 2.144, 23.203], [0.791, 3.894, 23.63], [3.232, 3.895, 23.57], [6.12, 5.668, 18.663], [4.273, 7.425, 19.867], [8.433, 2.146, 21.618], [5.781, 7.636, 18.271], [9.871, 9.315, 17.929], [3.233, 7.396, 23.573], [9.849, 7.393, 22.103], [4.6, 3.896, 22.098], [4.324, 0.402, 19.952], [4.194, 2.122, 17.756], [9.514, 3.988, 19.936], [0.08, 7.256, 18.03], [0.461, 5.643, 21.816], [7.089, 0.438, 19.808], [9.816, 2.15, 17.996], [9.63, 7.406, 19.919], [0.46, 2.144, 21.817], [5.738, 0.344, 18.262], [6.986, 2.015, 17.811], [9.619, 0.425, 20.01], [0.793, 7.393, 23.627], [1.938, 9.142, 23.201], [9.849, 3.893, 22.103], [6.233, 6.951, 16.458], [8.482, 7.396, 23.577], [8.482, 0.394, 23.575], [7.096, 3.742, 19.608], [8.41, 9.256, 19.512], [4.6, 0.397, 22.099], [0.366, 0.504, 17.389], [5.711, 9.146, 21.812], [7.134, 7.58, 19.799], [8.433, 5.647, 21.617], [3.87, 3.534, 15.192], [0.214, 3.742, 18.559], [0.319, 0.946, 12.743], [9.008, 3.534, 15.509], [3.458, 0.72, 14.988], [5.561, 7.507, 14.819], [7.973, 5.707, 15.764], [6.493, 4.085, 16.234], [7.258, 2.091, 15.535], [1.968, 0.375, 18.623], [3.438, 6.762, 13.019], [2.818, 5.553, 19.302], [0.868, 5.361, 18.013], [7.014, 9.272, 17.959], [0.058, 9.457, 10.69], [1.378, 2.495, 16.387], [1.743, 3.443, 19.47], [3.178, 2.112, 16.065], [1.997, 5.317, 15.424], [3.911, 5.14, 17.31], [5.732, 0.539, 16.234]]}, "structure_after_r2SCAN": {"cell_angstrom": [10.5, 10.5, 29.0], "elements": "Si Si O O Si O Si O O O O O Si O O O Si O O O O Si O O Si O O O O O Si O O O O O O Si O O Si O O O Si O O O O O O Si O Si O O O Si O Si Si O Si Si Si Si Si O Si O Si O O O O Hf O Hf O O Hf O O Hf Hf Hf O Hf Hf O Hf O O O O O O O O Hf Hf O O O Hf Hf O Hf O O O O O Hf O O Hf Hf O O O Hf O O O O O Hf O O O Hf Hf O O O O Hf Hf Hf O O O O Ga O O O Ga Gd O Gd O Ga Gd O O Gd O O Ga O O O", "tags": "11101100101010010100111100111001100011101110011100100000011110100000011022212222111112112111122221212221221222112112221111211121112221221121212111111111111111111111", "positions_angstrom": [[1.192, 7.104, 14.546], [10.37, 2.56, 12.017], [9.567, 7.741, 10.016], [8.092, 8.083, 7.837], [0.072, 2.144, 9.02], [0.958, 8.092, 15.773], [3.524, 4.917, 7.863], [3.116, 3.634, 6.918], [4.146, 0.403, 10.979], [4.098, 6.416, 5.371], [3.84, 3.105, 11.321], [0.769, 2.7, 5.942], [3.762, 5.458, 15.294], [2.774, 8.664, 6.341], [2.64, 6.227, 7.504], [7.739, 1.85, 9.76], [5.498, 5.743, 6.003], [0.058, 2.926, 10.481], [1.29, 6.825, 5.415], [4.812, 10.078, 5.935], [5.078, 8.666, 9.916], [4.065, 4.594, 10.679], [1.887, 7.706, 13.235], [5.142, 8.118, 12.434], [6.309, 0.128, 6.129], [5.06, 5.32, 7.51], [7.266, 9.365, 11.363], [3.585, 5.691, 11.706], [3.15, 4.611, 9.371], [6.863, 2.955, 7.572], [2.055, 2.389, 6.898], [5.181, 2.009, 9.323], [4.57, 9.29, 14.87], [10.346, 6.828, 7.756], [1.585, 2.335, 8.456], [8.13, 5.674, 8.85], [6.306, 0.32, 13.582], [7.595, 2.689, 11.144], [6.165, 2.22, 11.757], [6.619, 6.899, 5.947], [5.044, 10.788, 14.625], [10.338, 0.59, 9.42], [6.865, 6.852, 10.834], [3.594, 10.123, 8.37], [2.75, 7.057, 6.11], [7.823, 4.291, 11.042], [5.588, 4.786, 10.091], [9.998, 9.484, 13.045], [6.418, 1.572, 5.37], [9.166, 7.465, 5.515], [8.735, 2.276, 12.245], [3.431, 10.082, 6.764], [10.021, 4.987, 6.005], [7.791, 7.989, 6.23], [2.642, 0.963, 6.4], [6.151, 4.342, 5.396], [6.517, 0.387, 7.714], [6.113, 8.256, 11.081], [2.447, 8.973, 10.513], [3.766, 9.666, 9.919], [4.788, 1.878, 10.892], [9.66, 3.036, 7.925], [7.087, 5.421, 10.111], [9.029, 7.041, 8.676], [10.364, 6.546, 6.145], [6.956, 3.012, 5.939], [6.589, 1.735, 8.6], [8.534, 3.008, 5.543], [9.867, 3.431, 6.35], [0.466, 3.725, 12.947], [10.423, 0.323, 13.927], [7.341, 9.453, 5.677], [6.322, 7.851, 23.163], [8.715, 9.6, 21.156], [3.515, 0.85, 23.11], [5.921, 4.261, 17.626], [5.993, 2.601, 21.352], [10.132, 0.847, 21.641], [6.322, 0.851, 23.163], [3.465, 9.602, 21.154], [7.913, 9.72, 13.161], [4.662, 9.661, 17.604], [4.605, 4.19, 19.414], [3.398, 2.541, 19.081], [0.544, 4.255, 14.772], [7.466, 9.6, 22.74], [9.033, 6.565, 17.322], [8.529, 2.538, 19.066], [4.88, 7.851, 21.636], [8.9, 0.738, 14.429], [3.337, 9.565, 19.046], [0.797, 0.418, 15.279], [7.522, 7.979, 13.909], [5.993, 6.1, 21.351], [3.464, 2.602, 21.154], [1.073, 0.847, 23.166], [3.464, 6.104, 21.154], [2.055, 8.158, 18.544], [8.763, 4.351, 23.115], [8.206, 6.123, 19.142], [2.218, 6.098, 22.741], [6.322, 4.352, 23.165], [0.743, 9.599, 21.353], [4.398, 6.558, 14.291], [7.467, 6.1, 22.741], [2.218, 2.598, 22.741], [10.328, 6.198, 14.403], [7.467, 2.599, 22.742], [1.072, 4.348, 23.169], [3.513, 4.35, 23.109], [6.365, 6.112, 18.236], [4.541, 7.892, 19.45], [8.714, 2.602, 21.157], [6.02, 8.084, 17.861], [10.074, 9.702, 17.55], [3.514, 7.851, 23.112], [10.13, 7.848, 21.641], [4.881, 4.351, 21.637], [4.613, 0.867, 19.518], [4.418, 2.584, 17.315], [9.774, 4.442, 19.51], [0.309, 7.695, 17.615], [0.742, 6.098, 21.354], [7.376, 0.878, 19.378], [10.033, 2.605, 17.602], [9.895, 7.846, 19.504], [0.742, 2.599, 21.356], [5.996, 0.782, 17.843], [7.21, 2.446, 17.389], [9.92, 0.872, 19.519], [1.074, 7.848, 23.166], [2.219, 9.597, 22.74], [10.13, 4.348, 21.642], [6.363, 7.396, 16.059], [8.763, 7.851, 23.116], [8.764, 0.849, 23.114], [7.36, 4.194, 19.139], [8.638, 9.685, 19.074], [4.882, 0.852, 21.638], [0.571, 0.912, 17.195], [5.993, 9.601, 21.35], [7.396, 8.018, 19.368], [8.714, 6.102, 21.156], [4.023, 3.99, 14.746], [0.479, 4.169, 18.128], [0.532, 1.202, 12.663], [9.212, 3.93, 15.235], [3.752, 1.227, 14.432], [5.672, 7.939, 14.409], [8.137, 6.134, 15.334], [6.663, 4.492, 15.784], [7.477, 2.467, 15.051], [2.229, 0.808, 18.308], [3.518, 7.205, 12.609], [3.06, 6.008, 18.862], [1.089, 5.814, 17.614], [7.252, 9.716, 17.531], [0.303, 9.346, 10.67], [1.602, 2.952, 16.05], [2.009, 3.872, 19.046], [3.385, 2.536, 15.608], [2.127, 5.756, 15.045], [4.12, 5.546, 16.892], [5.897, 0.996, 15.849]]}, "run_times": ["melt and quench of 2 cells with the learned potential PET-MAD, 64 runs (164 atoms): 2,057 to 6,006 s each on 4 vCPUs (AMD EPYC, Intel Xeon).", "r²SCAN relaxation in VASP, 128 runs (164 atoms): 803 to 10,857 s each on 16 vCPUs (AMD EPYC, Intel Xeon).", "HSE06 single point in VASP, 4 runs (164 atoms): 1,574 to 2,315 s each on 16 vCPUs (AMD EPYC, Intel Xeon)."]}